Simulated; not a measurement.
{"formula": "Zr2RuZn", "space_group": "P4/mmm", "property": "Mössbauer parameters", "of": {"nucleus": "99Ru"}, "method": {"name": "r²SCAN", "program": "dft", "known_error": "In our tests its isomer shifts missed 11 measured ones by 0.06 mm/s on average, of a range of 1.9."}, "notes": ["The parameters are for atoms at rest. Velocities are for the γ ray of 89.4 keV. The coupling is eQVzz, for the excited level's tabulated quadrupole moment Q of +231 mb (Stone, IAEA, INDC(NDS)-0833, 2021).", "The isomer shift is against Ru metal, from the density at the nucleus by a straight line that is fitted to the measured shifts of 11 sites. Four of those are complex ions, which we calculated in salts of our own choice. We haven't compared this nucleus's calculated couplings with measured ones."], "structure": {"cell": {"a": 3.274, "c": 6.665}, "sites": [["Zr", "2g", 0, 0, 0.2432], ["Ru", "1c", 0.5, 0.5, 0], ["Zn", "1d", 0.5, 0.5, 0.5]], "relaxed_in": "r²SCAN", "starting_structure": "a calculated one from the Alexandria database"}, "values": {"sites": {"Ru": {"isomer_shift_mm_per_s": 0.03, "quadrupole_coupling_mm_per_s": -0.12, "Vzz_1e21_V_per_m2": -1.57, "asymmetry": 0, "Vzz_axis": "along c"}}}, "ground_state": {"method": "r²SCAN", "program": "dft", "energy_above_hull_meV_per_atom": 35, "magnetic_order": "none"}, "notes_on_the_results": {"notes": ["By Löwdin's projections, Ru's d orbitals hold 7.40 electrons, and dxy + dx²−y² − (dxz + dyz)/2 − dz² is −0.02, with z along the axis of Vzz. These counts move charge from anions to cations, so they compare only between sites with like neighbours, and to about 0.03 electron. A positive imbalance makes Vzz more positive, but uneven p orbitals, which aren't counted, often outweigh it."]}, "run_times": {"this_property": ["r²SCAN single point with electric field gradients (4 atoms, 13,824 k-points): 13 s on 16 vCPUs (AMD EPYC).", "r²SCAN single point with electric field gradients (4 atoms, 5,408 k-points): 22 s on 4 vCPUs (AMD EPYC).", "r²SCAN single point (4 atoms, 2,744 k-points): 16 s on 4 vCPUs (AMD EPYC).", "Together these used 6.0 vCPU-minutes."]}}